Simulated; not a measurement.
{"formula": "Cd", "space_group": "P6_3/mmc", "property": "formation and cohesive energy", "units": {"cohesive energy": "eV per atom"}, "notes": ["The measured volume is a single paper's, mostly at room temperature, and other papers' can differ from it by 1 or 2%.", "These energies are for 0 K, without zero-point motion, and without spin–orbit coupling unless their method names it.", "The starting structure is a measured one from the Crystallography Open Database, with 2 atoms in the primitive cell.", "A method without structure_from relaxed the crystal itself. Its time sums all of its runs on this crystal, with any search of magnetic orders. A method with structure_from starts from that ground state, whose runs its time leaves out, and so does one with relaxed_again_from, which then relaxes the crystal by its own method. Runs on elements and free atoms, which many crystals share, are mostly left out too. Machines differ, so like runs' times can differ severalfold. K-points are counted before symmetry."], "calculated": {"meta-GGAs": [{"method": "r²SCAN", "program": "our DFT code", "values": {"cohesive energy": 1.07}, "volume_above_measured_percent": 2.5, "vCPU_hours": 0.13, "longest_run": "Our DFT code, r²SCAN relaxation (2 atoms, 5,819 k-points, 9 steps): 58 s on 4 vCPUs (Intel Xeon)"}, {"method": "r²SCAN", "program": "VASP 6.6.1", "values": {"cohesive energy": 1.08}, "volume_above_measured_percent": 1.7}, {"method": "r²SCAN+rVV10", "program": "our DFT code", "values": {"cohesive energy": 1.33}, "volume_above_measured_percent": -0.8, "vCPU_hours": 0.11, "longest_run": "Our DFT code, r²SCAN+rVV10 relaxation (2 atoms, 2,601 k-points, 9 steps): 22 s on 4 vCPUs (AMD EPYC)"}]}}